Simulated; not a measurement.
{"material": "amorphous Ti₀.₆Ga₀.₄O₁.₈ on GaN", "family": "amorphous insulators on GaN and silicon carbide", "design": {"channel": "GaN", "host": "Ti", "guest": "Ga", "share": 0.4, "nitrogen": 0}, "what": "band alignment of amorphous Ti₀.₆Ga₀.₄O₁.₈ on GaN(0001)", "method": "The line-up is the mean of 10 stacks in r²SCAN, and the insulator's edges are the median of 6 vibrating cells in dielectric-dependent PBE0. All were quenched with the learned potential PET-MAD. The channel's edges are HSE06's, with spin–orbit coupling. The code is our DFT code, but for the channel's lattice and spin–orbit shift and the permittivity, which are VASP's. The interfaces are abrupt, with no interlayer. A stack has a gap if r²SCAN gives it over 0.3 eV at its one k-point. The others are averaged in, and the barriers are unsound if they are the majority. The optical permittivity is from r²SCAN in VASP.", "check_against_measurements": {"summary": "Barriers for holes were compared with 18 photoemission values from three groups, mostly of simple oxides on GaN. A change of insulator within one group's values was 0.63 eV off, against 1.03 eV for predicting no change, but among the metal oxides alone it was hardly better than predicting no change. Barriers for electrons failed the same check (1.6 eV off, no better than no change), and oxynitrides, the interface's own dipole and the other properties are unchecked.", "properties": {"barrier for holes": {"bar": "missed, with an error in a change of 0.63 eV, where 0.5 was allowed and predicting no change gives 1.03", "least_change_taken_as_resolved": "0.65 eV"}}, "failed": {"barrier for electrons": "an error in a change of 1.63 eV, against a bar of 0.50 and 1.60 for predicting no change"}}, "caveats": ["The hybrid's gaps of these glasses can miss those of real films by about 2 eV either way. Silica's is 9.9 eV against a measured 8.9 (Afanas'ev and Stesmans, 2000), and MgO's barriers on GaN are 2.3 eV for holes and 0.1 for electrons, against a measured 1.2 and 2.8 (Supardan and colleagues, 2019)."], "caution": "Some of these results are doubtful; see the notes after them.", "against_photoemission": "This very pair wasn't compared. In the check's TiO₂ on GaN, the insulator's conduction edge over the channel's valence edge is 0.53 eV above one group's measured value, and the barrier for holes is 0.34 eV above one group's measured value. This design may miss by another amount.", "percent_of_stacks_with_a_gap": 100.0, "channel_gap_ev": 3.154, "values": {"electron_barrier_ev": 1.037, "hole_barrier_ev": 0.965, "insulator_gap_ev": 5.156, "density_g_cm3": 3.787, "optical_permittivity": 4.016}, "standard_errors_of_sampling": {"electron_barrier_ev": 0.094, "hole_barrier_ev": 0.094, "insulator_gap_ev": 0.148, "density_g_cm3": 0.062, "optical_permittivity": 0.087}, "definitions": "The barrier for holes is the channel's valence edge less the insulator's, and that for electrons is the insulator's conduction edge less the channel's. By our own rule, the glass's valence edge passes over one filled level for every 20 anions, which in oxides usually puts it 0.2 to 0.7 eV under the highest, and with nitrogen can put it further. Its conduction edge passes over up to as many empty levels that are spread over fewer than ten atoms.", "notes_on_the_results": {"known_limit": "Against 12 measured cases on GaN and SiC, ten of this method's conduction edges were within about 0.8 eV, as often high as low. MgO's was about 3 eV too low, and that of an oxide of Al and Ti 1.5 eV too high. So a change in the barrier for electrons between insulators was no better than predicting none. "}, "run_times": ["r²SCAN and HSE06 on the channel's crystal in our DFT code (4 atoms): 11 s on 16 vCPUs (Intel Xeon).", "melt, quench and vibrations of the glass with PET-MAD, 6 runs (112 atoms): 2,426 to 2,593 s each on 4 vCPUs (AMD EPYC).", "r²SCAN relaxation of the glass in our DFT code, 6 runs (112 atoms): 169 to 519 s each on 16 vCPUs (AMD EPYC).", "levels of the glass in our DFT code, once with HSE06 and twice with dielectric-dependent PBE0, 6 runs (112 atoms): 354 to 638 s each on 16 vCPUs (AMD EPYC).", "melt and quench of the insulator on the channel with PET-MAD, 10 runs (289 atoms): 743 to 1,578 s each on 16 vCPUs (AMD EPYC, Intel Xeon).", "r²SCAN relaxation of the stack in our DFT code, 10 runs (379 atoms): 341 to 715 s each on 16 vCPUs (AMD EPYC)."]}